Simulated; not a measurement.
{"formula": "CsPdNpSe3", "space_group": "Cmcm", "property": "Bader charges", "method": {"name": "r²SCAN+rVV10, with Bader's analysis of the density", "program": "our DFT code", "known_error": "In our tests on over 100 crystals, our DFT code's and VASP's mean charges of an element differed by 0.01 e in the median, and by about 0.3 e at most, in perchlorates, where our DFT code's match a calculation with all the electrons."}, "notes": ["Sites are numbered by element in the order of the structure's list, and are given only where an element's atoms differ by 0.05 e or more.", "A Bader charge is not an oxidation state: in a salt it's usually smaller, and in an alloy it also counts how the atoms share the space.", "Our own script averages the atoms' charges, and gives any maximum of the density on a bond between two like atoms of a non-metal or metalloid to those atoms.", "Electrons between the atoms, as in an electride, count as an atom's unless the density has a maximum there.", "The values leave out spin–orbit coupling.", "The remaining notes are on the crystal's structure and ground state.", "A partly filled 5f shell has several states in r²SCAN, and a calculation can end in one that is up to 0.1 eV per atom above the lowest, with another gap and another ranking of the magnetic orders.", "The ground state's moments on neptunium are the spins alone, without the orbital moments that spin–orbit coupling brings. The real moments on neptunium, and their order, may be quite different, or they may vanish.", "r²SCAN puts the filled 5f levels of neptunium too high and the empty ones too low, which can close a gap, and then makes its magnetic order unreliable.", "r²SCAN+rVV10 can give a metal moments that are too large, or that the real one lacks, and can choose the wrong order."], "caution": "The crystal's structure or ground state is in some doubt; see the notes after the results.", "structure": {"cell": {"a": 4.065, "b": 15.798, "c": 10.707}, "sites": [["Cs", "4c", 0, 0.2573, 0.25], ["Pd", "4c", 0, 0.5399, 0.25], ["Np", "4a", 0, 0, 0], ["Se", "4c", 0, 0.9459, 0.25], ["Se", "8f", 0, 0.3776, 0.5473]], "relaxed_in": "r²SCAN+rVV10", "starting_structure": "a calculated one from the Alexandria database"}, "values": {"mean_charges_e": {"Cs": 0.79, "Pd": -0.04, "Np": 1.81, "Se": -0.85}, "charges_of_unlike_sites_e": {"Se1": -0.73, "Se2": -0.92}, "mean_basin_volumes_Å3": {"Cs": 36.0, "Pd": 20.4, "Np": 19.8, "Se": 31.9}}, "ground_state": {"method": "r²SCAN+rVV10", "program": "our DFT code", "energy_above_hull_meV_per_atom": 36, "magnetic_order": "ferrimagnetic", "kind_of_order_is_decided_in_this_method": false}, "notes_on_the_results": {"notes": ["The remaining notes are on the crystal's structure and ground state.", "The magnetic order is undecided, since the lowest states are too close to rank with confidence.", "The magnetic order is in doubt, since the runs that ranked the orders may have filled the orbitals differently."]}, "run_times": {"this_property": ["Our DFT code, r²SCAN+rVV10 single point with Bader charges (12 atoms, 288 k-points, spin-polarised): 11 min on 16 vCPUs (Intel Xeon)."]}}